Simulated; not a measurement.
{"formula": "FeNF2", "space_group": "C2/m", "property": "phonon spectrum", "method": {"name": "harmonic phonons by finite displacements in r²SCAN+U+rVV10", "program": "Our DFT code for the forces and phonopy 4.13 for the interpolation, with our own scripts for the force constants and sums", "known_error": "In our tests of r²SCAN, 11 of 136 crystals with a measured structure had an imaginary mode, and in 7 crystals whose lowest mode was at 20i to 73i cm⁻¹, VASP's lay within 9 cm⁻¹ of it."}, "notes": ["Its magnetic state has less symmetry than its space group, as has any distortion that comes with it, which can split modes, and where it makes two kinds of one named point, the softer is listed.", "The LO–TO splitting is from Born charges and ε∞ found by perturbation theory in our DFT code with PBEsol+U, on the crystal as relaxed in PBEsol+U, with a U of 3.5 eV on Fe, so the longitudinal modes and the highest frequency are less sure than the rest.", "The zone's boundary is listed only where a wave doubles the cell.", "A negative frequency is an imaginary one.", "Wavevectors q are in the reciprocal axes of the conventional cell.", "The remaining notes are on the crystal's structure and ground state.", "In our tests on five chlorides and bromides, the gap in r²SCAN with a U was up to 1.5 eV too narrow. We have tested no fluoride, whose gap may be several eV too narrow.", "r²SCAN+U+rVV10 can choose the wrong magnetic order, or give one to a crystal that really has none."], "caution": "Some of these results are doubtful; see the notes after them.", "values": {"has_imaginary_modes": null, "highest_frequency_cm-1": 2407, "optical_frequencies_at_gamma_cm-1": [28, 61, 69, 75, 99, 102, 159, 225, 239, 241, 268, 268, 295, 310, 316, 353, 366, 393, 413, 430, 2407], "frequencies_at_zone_boundary_cm-1": {"q = (1/2, 1/2, 1/2)": [-10, 72, 81, 92, 97, 111, 123, 146, 146, 212, 212, 225, 225, 259, 260, 314, 315, 342, 342, 409, 409, 416, 416, 2405], "q = (1/2, 1/2, 0)": [-4, 64, 80, 94, 95, 106, 123, 177, 177, 208, 208, 226, 227, 278, 278, 292, 293, 341, 342, 410, 411, 411, 412, 2405], "q = (1, 0, 0)": [10, 15, 26, 34, 57, 76, 79, 89, 94, 159, 225, 239, 241, 268, 269, 295, 309, 328, 353, 366, 412, 422, 429, 2406], "q = (1, 0, 1/2)": [17, 42, 53, 56, 72, 89, 92, 104, 107, 159, 164, 238, 239, 280, 280, 317, 323, 326, 327, 385, 387, 463, 463, 2406], "q = (0, 0, 1/2)": [19, 40, 40, 54, 76, 89, 102, 104, 106, 158, 163, 238, 239, 281, 283, 313, 314, 323, 327, 385, 385, 467, 479, 2407]}, "dispersion_cm-1": {"(ζ, 0, 0)": {"ζ = 0": [0, 0, 0, 28, 61, 69, 75, 99, 102, 159, 225, 239, 241, 268, 268, 295, 310, 324, 353, 366, 412, 422, 430, 2407], "ζ = 1/4*": [3, 5, 12, 27, 60, 70, 75, 98, 101, 159, 225, 239, 241, 268, 268, 295, 310, 325, 353, 366, 412, 422, 429, 2407], "ζ = 1/2*": [6, 10, 23, 27, 59, 73, 75, 95, 98, 159, 225, 239, 241, 268, 269, 295, 310, 326, 353, 366, 412, 422, 429, 2407], "ζ = 3/4*": [9, 14, 26, 31, 57, 76, 77, 91, 96, 159, 225, 239, 241, 268, 269, 295, 309, 327, 353, 366, 412, 422, 429, 2406], "ζ = 1": [10, 15, 26, 34, 57, 76, 79, 89, 94, 159, 225, 239, 241, 268, 269, 295, 309, 328, 353, 366, 412, 422, 429, 2406]}, "(0, ζ, 0)": {"ζ = 0": [0, 0, 0, 28, 61, 69, 75, 99, 101, 159, 225, 239, 241, 268, 268, 310, 316, 353, 366, 393, 413, 430, 431, 2407], "ζ = 1/4*": [18, 37, 58, 84, 88, 96, 97, 103, 136, 202, 213, 255, 263, 270, 276, 277, 287, 347, 352, 397, 410, 422, 434, 2406], "ζ = 1/2*": [-1, 66, 77, 94, 99, 105, 123, 177, 177, 208, 208, 225, 227, 278, 278, 292, 293, 341, 341, 410, 411, 411, 412, 2405], "ζ = 3/4*": [17, 46, 71, 83, 86, 87, 91, 103, 137, 203, 213, 256, 264, 270, 276, 277, 294, 344, 347, 403, 410, 416, 422, 2406], "ζ = 1": [10, 15, 26, 34, 57, 76, 79, 89, 94, 159, 225, 239, 241, 268, 269, 295, 309, 328, 353, 366, 412, 422, 429, 2406]}, "(0, 0, ζ)": {"ζ = 0": [0, 0, 0, 28, 61, 69, 75, 99, 101, 159, 225, 239, 241, 268, 268, 295, 310, 350, 353, 366, 412, 430, 498, 2407], "ζ = 1/8*": [4, 24, 25, 42, 62, 67, 75, 97, 102, 155, 227, 234, 241, 269, 272, 297, 306, 348, 351, 367, 408, 436, 496, 2407], "ζ = 1/4*": [13, 23, 45, 62, 67, 75, 82, 93, 102, 142, 219, 231, 241, 272, 282, 298, 304, 340, 345, 372, 400, 447, 492, 2407], "ζ = 3/8*": [20, 26, 52, 53, 75, 83, 90, 102, 122, 125, 194, 235, 241, 276, 289, 297, 314, 329, 336, 378, 393, 460, 485, 2407], "ζ = 1/2": [19, 40, 40, 54, 76, 89, 102, 104, 106, 158, 163, 238, 239, 281, 283, 313, 314, 323, 327, 385, 385, 467, 479, 2407]}}, "density_of_states": {"bin_width_cm-1": 200, "percent_of_modes": [40, 42, 13, 0, 0, 0, 0, 0, 0, 0, 0, 0, 4], "percent_imaginary": 1.4}, "mean_frequency_cm-1": null, "zero_point_energy_meV_per_atom": null, "vibrational_entropy_J_per_K_mol_atoms": null, "isochoric_heat_capacity_J_per_K_mol_atoms": null}, "structure": {"cell": {"a": 14.122, "b": 3.335, "c": 5.456, "beta": 91.78}, "sites": [["Fe", "4i", 0.2478, 0, 0.2506], ["N", "4i", 0.0101, 0, 0.0976], ["F", "4i", 0.1842, 0, 0.5742], ["F", "4i", 0.3163, 0, 0.9323]], "relaxed_in": "r²SCAN+U+rVV10 (U = 2.5 eV on Fe)", "starting_structure": "a calculated one from the Alexandria database"}, "ground_state": {"method": "r²SCAN+U+rVV10", "program": "our DFT code", "energy_above_hull_meV_per_atom": 99, "magnetic_order": "ferromagnetic", "kind_of_order_is_decided_in_this_method": false}, "notes_on_the_results": {"notes": ["The force constants are from frozen waves at 8 distinct wavevectors, on a superlattice that is at least 6 Å across. One more wave was calculated, where the interpolation was imaginary. 3 further waves were calculated apart, and the interpolation doesn't use them.", "It isn't settled whether any mode is imaginary. The lowest calculated mode is 10i cm⁻¹ at q = (1/2, 1/2, 1/2). That mode's stiffness is within the calculation's noise of zero. It has 100% of its kinetic energy on N, and moves the atoms mostly along c. N moves furthest.", "The optical frequencies at Γ are without the shift of the longitudinal modes, which takes none above the highest.", "The sums over the modes don't count as values, since they need every mode to be real, which is in doubt. With every imaginary mode, which is 1.4% of all, taken as a real one of the same size, the sums over the zone give a mean frequency of 313 cm⁻¹, a zero-point energy of 58.2 meV per atom, and at 298 K an entropy of 30.6 and a heat capacity of 21.2 J/(K·mol of atoms). The lowest gap in the spectrum runs from 505 to 2405 cm⁻¹.", "The forces are those of its calculated ferromagnetic order at 0 K.", "The dispersion's lines are in the reciprocal axes of the conventional cell, and run from Γ up to the wave that doubles the primitive cell. A point with * is interpolated, which is least sure for the lowest branches, and can make a real mode imaginary. At ζ = 0 the longitudinal modes have their shift for that direction. On a superlattice under 10 Å across, a low mode with * can be off by half or more, as one was in our test of HfVGe. The moments make some equivalent directions unlike. Each line is only one of those, and its indices don't say which. Here the interpolation may well make the lowest modes too soft.", "The remaining notes are on the crystal's structure and ground state.", "The crystal's relaxation moved far from the starting structure.", "The crystal's relaxation began in space group P-1 with 8 atoms in the primitive cell, and ended within 0.03 Å of the higher symmetry of space group C2/m.", "The magnetic order is undecided, since the lowest states are too close to rank with confidence."]}, "run_times": {"this_property": ["Our DFT code, r²SCAN+U+rVV10 single point, 161 runs (spin-polarised): from 11 s (8 atoms, 128 k-points) to 3.4 min (64 atoms, 20 k-points) on 16 vCPUs (AMD EPYC), summing to 2.6 h.", "Our DFT code, PBEsol+U single point, 4 runs (8 atoms, spin-polarised): from 8 s (36 k-points, light settings) to 14 s (84 k-points) on 4 vCPUs (AMD EPYC), summing to 42 s.", "Our DFT code, PBEsol+U search for the lowest filling of the orbitals, 2 runs (8 atoms, 20 k-points, spin-polarised, light settings): 6 to 21 s each on 4 vCPUs (AMD EPYC).", "Our DFT code, PBEsol+U relaxation, 3 runs (8 atoms, spin-polarised): from 10 s (80 k-points, 2 steps) to 23 s (84 k-points, 16 steps) on 16 vCPUs (AMD EPYC), summing to 55 s.", "Our DFT code, PBEsol+U single point with band energies, 2 runs (8 atoms, 264 k-points, spin-polarised): 13 s (bands at 61 k-points) and 17 s (bands at 228 k-points) on 16 vCPUs (AMD EPYC).", "Our DFT code, PBEsol+U DFPT permittivity and Born charges with their ground state (8 atoms, 80 k-points, spin-polarised): 74 s on 16 vCPUs (AMD EPYC).", "phonopy, phonon spectrum and thermal properties from given force constants (8 atoms): 4 s on 4 vCPUs (AMD EPYC).", "phonopy, phonon density of states from given force constants (8 atoms): 2 s on 4 vCPUs (AMD EPYC).", "phonopy, phonon dispersion from given force constants (8 atoms): 1 s on 4 vCPUs (AMD EPYC).", "Together these used 43 vCPU-hours."]}}